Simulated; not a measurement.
{"material": "amorphous Sc₀.₇Si₀.₃O₁.₆₅ on Ge", "family": "amorphous insulators on silicon, germanium and other cubic channels", "design": {"channel": "Ge", "host": "Sc", "guest": "Si", "share": 0.3, "nitrogen": 0}, "what": "one cell of amorphous Sc₀.₇Si₀.₃O₁.₆₅", "formula": "Sc28O66Si12", "method": "Quenched from the melt with the learned potential PET-MAD, which also gave the vibrations, and relaxed with its cell in r²SCAN (our DFT code). The gap with vibrations is from one snapshot, so its difference from the gap at rest is noisy. A gap is at Γ. It passes over one filled level for every 20 anions, and up to as many empty ones that are spread over fewer than ten atoms. Our DFT code is version 0.2.0, and VASP is version 6.6.1, in our patched build r10. PET-MAD gives forces in two ways, as the gradient of its energy and by a quicker direct prediction, which needn't agree with it. This cell was quenched with the gradient, and the glasses in the method's own check against measurements with the direct forces. The optical permittivity is from r²SCAN in VASP.", "check_against_measurements": {"summary": "This method failed its check, against internal photoemission from one group on 12 channels and photoemission from seven groups on silicon. Between channels, a change in the insulator's conduction edge over the channel's valence edge was 0.68 eV off (root mean square), where 0.5 was allowed and predicting no change gives 0.70. A change of insulator was 0.69 eV off for electrons, against 0.64, and 0.87 for holes, against 0.92. Without silica, both were about twice as far off as predicting no change. Against internal photoemission, the conduction edges of insulators other than silica lay 0.5 eV too low on silicon, on average, and 0.5 eV too high on germanium. Barriers for holes were 0.7 eV too high on average, and Al₂O₃'s and HfO₂'s on silicon 0.9 to 2.3 eV too high. Nine of the alloy channels weren't compared, SiGe among them. The channel's gap, which the barrier for electrons subtracts, is unchecked, as are the density, the permittivity and the bonds.", "properties": {}}, "caveats": ["By our own rule, a cell is partly crystallised if its cations' strongest Bragg peak is over half a perfect crystal's. Glassy ones have 0.15 to 0.4 of it, and some lie between.", "The hybrid's gaps of these glasses can miss those of real films by about 2 eV either way. Silica's is 9.9 eV against a measured 8.9 (Afanas'ev and Stesmans, 2000)."], "quench_ps": 14.4, "partly_crystallised": false, "density_g_cm3": 3.296, "optical_permittivity_zz": 3.514, "gap_ev": {"r2scan": 4.658, "hse06": 5.866, "dielectric_dependent_pbe0": 6.967, "dielectric_dependent_pbe0_with_vibrations": 6.628}, "cations": {"Sc": {"anions_around": 5.893, "median_bond_angstrom": 2.123}, "Si": {"anions_around": 4.0, "median_bond_angstrom": 1.631}}, "largest_force_left_ev_angstrom": 0.024, "structure_from_learned_potential": {"lattice_angstrom": [[11.006, 0.0, 0.0], [0.0, 11.006, 0.0], [0.0, 0.0, 11.006]], "sites_fractional": [["O", 0.4293, 0.9786, 0.5375], ["Sc", 0.6547, 0.1419, 0.4681], ["Sc", 0.8873, 0.9238, 0.4545], ["Si", 0.0107, 0.6501, 0.5583], ["Sc", 0.6125, 0.6712, 0.096], ["Sc", 0.5423, 0.9324, 0.8884], ["O", 0.4011, 0.4814, 0.5493], ["O", 0.3075, 0.458, 0.9762], ["O", 0.477, 0.9182, 0.2715], ["O", 0.5259, 0.55, 0.9429], ["O", 0.4992, 0.3292, 0.0831], ["O", 0.21, 0.842, 0.1697], ["Si", 0.6058, 0.861, 0.3291], ["Si", 0.3791, 0.579, 0.9233], ["O", 0.6452, 0.8989, 0.729], ["Si", 0.7883, 0.1083, 0.9834], ["Sc", 0.8338, 0.5403, 0.7899], ["Sc", 0.4472, 0.5907, 0.3722], ["Sc", 0.7712, 0.2691, 0.7112], ["Sc", 0.7211, 0.6386, 0.4977], ["O", 0.2019, 0.9681, 0.3948], ["O", 0.1074, 0.6878, 0.667], ["O", 0.7002, 0.2068, 0.0442], ["O", 0.8652, 0.562, 0.3524], ["O", 0.3114, 0.142, 0.1903], ["Sc", 0.1395, 0.6955, 0.0599], ["Sc", 0.3669, 0.0512, 0.3543], ["O", 0.9568, 0.8073, 0.0705], ["O", 0.6852, 0.8019, 0.218], ["Si", 0.8027, 0.4754, 0.0949], ["O", 0.6838, 0.4366, 0.7411], ["O", 0.6227, 0.503, 0.4243], ["Si", 0.0629, 0.3301, 0.6951], ["O", 0.2924, 0.6783, 0.4411], ["O", 0.9555, 0.9379, 0.8605], ["Sc", 0.517, 0.5119, 0.6927], ["O", 0.878, 0.6117, 0.6131], ["Sc", 0.2485, 0.572, 0.6035], ["Sc", 0.0333, 0.145, 0.9236], ["O", 0.5395, 0.2526, 0.5869], ["O", 0.3988, 0.1178, 0.7361], ["O", 0.9337, 0.4209, 0.1336], ["O", 0.0872, 0.3097, 0.9772], ["Sc", 0.1414, 0.0901, 0.511], ["Sc", 0.5363, 0.8263, 0.6121], ["O", 0.8575, 0.7088, 0.8615], ["O", 0.7015, 0.4166, 0.1852], ["O", 0.7143, 0.9915, 0.9357], ["O", 0.9633, 0.8988, 0.2893], ["Sc", 0.4106, 0.316, 0.4506], ["O", 0.6135, 0.2091, 0.8142], ["O", 0.6038, 0.6599, 0.6437], ["O", 0.8142, 0.3068, 0.5303], ["O", 0.7325, 0.2247, 0.3306], ["O", 0.3156, 0.2128, 0.9724], ["O", 0.9126, 0.0828, 0.0632], ["O", 0.2096, 0.9864, 0.6584], ["Sc", 0.0388, 0.495, 0.319], ["O", 0.1757, 0.4234, 0.7059], ["Sc", 0.3927, 0.823, 0.1194], ["Sc", 0.8727, 0.7292, 0.2533], ["O", 0.0857, 0.536, 0.4963], ["O", 0.0666, 0.6595, 0.2389], ["O", 0.3858, 0.4201, 0.3043], ["Sc", 0.1658, 0.7864, 0.3515], ["O", 0.5405, 0.8, 1.0], ["O", 0.4093, 0.8799, 0.7473], ["O", 0.0231, 0.7677, 0.47], ["O", 0.9599, 0.1058, 0.4425], ["O", 0.156, 0.0479, 0.0249], ["O", 0.7703, 0.4463, 0.9544], ["Sc", 0.3307, 0.3461, 0.1441], ["Si", 0.9525, 0.8005, 0.9226], ["Sc", 0.2578, 0.3321, 0.8553], ["Si", 0.9356, 0.2491, 0.4655], ["O", 0.754, 0.1055, 0.6252], ["O", 0.4374, 0.3489, 0.7846], ["O", 0.0515, 0.2714, 0.5595], ["O", 0.853, 0.1616, 0.8546], ["O", 0.3624, 0.591, 0.7739], ["O", 0.3179, 0.6899, 0.0], ["O", 0.793, 0.6202, 0.1134], ["O", 0.9565, 0.3344, 0.3512], ["O", 0.2829, 0.189, 0.4663], ["Sc", 0.0352, 0.9579, 0.1429], ["Sc", 0.5975, 0.3626, 0.9372], ["Sc", 0.085, 0.8624, 0.7243], ["Si", 0.358, 0.9922, 0.6663], ["O", 0.9421, 0.9259, 0.6319], ["O", 0.6755, 0.9712, 0.4047], ["O", 0.3952, 0.987, 0.014], ["O", 0.0635, 0.5486, 0.9861], ["O", 0.7964, 0.7762, 0.4206], ["O", 0.5611, 0.757, 0.4307], ["Sc", 0.7672, 0.4063, 0.3624], ["Sc", 0.803, 0.9836, 0.7489], ["O", 0.9332, 0.3822, 0.7423], ["O", 0.1573, 0.4217, 0.1792], ["Sc", 0.6123, 0.2447, 0.1987], ["Si", 0.4979, 0.2268, 0.7256], ["Si", 0.0652, 0.426, 0.0627], ["Si", 0.2974, 0.0911, 0.0508], ["O", 0.4686, 0.6662, 0.2049], ["O", 0.5033, 0.1844, 0.3517], ["O", 0.0967, 0.7735, 0.8925], ["O", 0.1145, 0.2116, 0.7704]]}, "structure_after_r2scan": {"lattice_angstrom": [[10.905, -0.077, 0.226], [-0.077, 11.238, 0.036], [0.226, 0.036, 10.904]], "sites_fractional": [["O", 0.4412, 0.9902, 0.534], ["Sc", 0.634, 0.1261, 0.473], ["Sc", 0.892, 0.9274, 0.45], ["Si", 0.0135, 0.6502, 0.5654], ["Sc", 0.6133, 0.6793, 0.086], ["Sc", 0.5419, 0.9366, 0.8789], ["O", 0.3894, 0.4807, 0.5359], ["O", 0.3163, 0.4607, 0.977], ["O", 0.4712, 0.9153, 0.2684], ["O", 0.5298, 0.5606, 0.9454], ["O", 0.5061, 0.3291, 0.0827], ["O", 0.2057, 0.8437, 0.1623], ["Si", 0.5983, 0.8578, 0.3243], ["Si", 0.384, 0.5825, 0.9172], ["O", 0.6556, 0.8976, 0.7179], ["Si", 0.7904, 0.1001, 0.9833], ["Sc", 0.8356, 0.5306, 0.7966], ["Sc", 0.4322, 0.5948, 0.3663], ["Sc", 0.7738, 0.268, 0.7141], ["Sc", 0.7318, 0.6382, 0.5025], ["O", 0.198, 0.9638, 0.4014], ["O", 0.1081, 0.6866, 0.6733], ["O", 0.7089, 0.1891, 0.0614], ["O", 0.8567, 0.5625, 0.3606], ["O", 0.3093, 0.1422, 0.1867], ["Sc", 0.1406, 0.6948, 0.0563], ["Sc", 0.3593, 0.0523, 0.3514], ["O", 0.9486, 0.8032, 0.0719], ["O", 0.6861, 0.8039, 0.2141], ["Si", 0.7956, 0.4733, 0.105], ["O", 0.6862, 0.4362, 0.7428], ["O", 0.6265, 0.4902, 0.4709], ["Si", 0.0658, 0.3273, 0.6939], ["O", 0.285, 0.6795, 0.4335], ["O", 0.9396, 0.9118, 0.8449], ["Sc", 0.5329, 0.4996, 0.6528], ["O", 0.8777, 0.6146, 0.6228], ["Sc", 0.2504, 0.5722, 0.6125], ["Sc", 0.0386, 0.1566, 0.9295], ["O", 0.5328, 0.2547, 0.5853], ["O", 0.4094, 0.1109, 0.7441], ["O", 0.931, 0.4277, 0.1358], ["O", 0.0907, 0.3158, 0.9834], ["Sc", 0.1288, 0.0805, 0.5218], ["Sc", 0.5447, 0.8254, 0.6047], ["O", 0.8544, 0.6882, 0.8764], ["O", 0.7005, 0.4119, 0.205], ["O", 0.7122, 0.9937, 0.9252], ["O", 0.9731, 0.8928, 0.2893], ["Sc", 0.4007, 0.3116, 0.4485], ["O", 0.6122, 0.2179, 0.8177], ["O", 0.6018, 0.6621, 0.6429], ["O", 0.8256, 0.3132, 0.5392], ["O", 0.7237, 0.2245, 0.3494], ["O", 0.318, 0.2193, 0.9677], ["O", 0.9158, 0.0669, 0.0545], ["O", 0.2169, 0.9865, 0.6645], ["Sc", 0.0356, 0.5007, 0.3233], ["O", 0.1768, 0.4229, 0.703], ["Sc", 0.3924, 0.8276, 0.1137], ["Sc", 0.8684, 0.7279, 0.2525], ["O", 0.0826, 0.5378, 0.4998], ["O", 0.0609, 0.6621, 0.2394], ["O", 0.3882, 0.4179, 0.3003], ["Sc", 0.1592, 0.7909, 0.3491], ["O", 0.5416, 0.8085, 0.9941], ["O", 0.4149, 0.8793, 0.7397], ["O", 0.0229, 0.7699, 0.4823], ["O", 0.9594, 0.111, 0.4314], ["O", 0.1584, 0.0525, 0.0191], ["O", 0.7627, 0.4417, 0.9648], ["Sc", 0.3333, 0.348, 0.1413], ["Si", 0.9464, 0.7877, 0.9232], ["Sc", 0.259, 0.3425, 0.8554], ["Si", 0.9392, 0.2496, 0.4635], ["O", 0.7469, 0.1111, 0.6233], ["O", 0.4369, 0.3521, 0.7781], ["O", 0.0527, 0.2648, 0.5605], ["O", 0.8597, 0.158, 0.8535], ["O", 0.3677, 0.5849, 0.7675], ["O", 0.3198, 0.6915, 0.9931], ["O", 0.7846, 0.6147, 0.1223], ["O", 0.9588, 0.3384, 0.3503], ["O", 0.2758, 0.1817, 0.4695], ["Sc", 0.039, 0.9502, 0.1333], ["Sc", 0.5873, 0.3801, 0.9277], ["Sc", 0.0862, 0.8623, 0.7212], ["Si", 0.3656, 0.9943, 0.6656], ["O", 0.9688, 0.9596, 0.6191], ["O", 0.6665, 0.9626, 0.4043], ["O", 0.3964, 0.9926, 0.008], ["O", 0.0706, 0.5489, 0.9828], ["O", 0.7982, 0.7808, 0.4243], ["O", 0.5544, 0.7497, 0.4233], ["Sc", 0.7638, 0.4002, 0.3817], ["Sc", 0.8066, 0.9906, 0.7421], ["O", 0.9365, 0.3779, 0.7486], ["O", 0.1576, 0.4305, 0.181], ["Sc", 0.6148, 0.2461, 0.2045], ["Si", 0.4978, 0.2283, 0.7289], ["Si", 0.0665, 0.432, 0.0661], ["Si", 0.3003, 0.0971, 0.0449], ["O", 0.4652, 0.6713, 0.1981], ["O", 0.4951, 0.1826, 0.3491], ["O", 0.0959, 0.7757, 0.8946], ["O", 0.1212, 0.2158, 0.7714]]}, "run_times": ["r²SCAN and HSE06 on the channel's crystal in our DFT code (8 atoms): 44 s on 16 vCPUs (Intel Xeon).", "melt and quench of the insulator on the channel with PET-MAD, 10 runs (239 atoms): 622 to 2,443 s each on 16 vCPUs (AMD EPYC, Intel Xeon).", "r²SCAN relaxation of the stack in our DFT code, 10 runs (239 atoms): 214 to 641 s each on 16 vCPUs (AMD EPYC, Intel Xeon).", "melt, quench and vibrations of the glass with PET-MAD, on its energy's gradient, 6 runs (106 atoms): 4,862 to 5,026 s each on 4 vCPUs (AMD EPYC).", "r²SCAN relaxation of the glass in our DFT code, 6 runs (106 atoms): 108 to 220 s each on 16 vCPUs (AMD EPYC, Intel Xeon).", "levels of the glass in our DFT code, once with HSE06 and twice with dielectric-dependent PBE0, 6 runs (106 atoms): 182 to 493 s each on 16 vCPUs (AMD EPYC, Intel Xeon)."]}